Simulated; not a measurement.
{"formula": "SrCu2F6", "space_group": "C2/m", "property": "altermagnetism and spin splitting", "method": {"name": "r²SCAN+U (U = 3 eV on Cu)", "program": "dft", "known_error": "Its classing of a given order agreed with a second analysis for all 137 antiferromagnets in our tests, so it is as sure as the calculated order and structure."}, "notes": ["In the calculated order, spins are opposed in all of the Cu–Cu pairs at 2.96 Å and in none at 3.14 Å. The real crystal's pattern can be another.", "The remaining notes are on the crystal's structure and ground state.", "In our tests on five chlorides and bromides, the gap in r²SCAN with a U was up to 1.5 eV too narrow. We have tested no fluoride, whose gap may be several eV too narrow.", "r²SCAN+U can choose the wrong magnetic order, or give one to a crystal that really has none.", "With a U, an order of the d orbitals can distort a crystal far more than it really does."], "values": {"is_altermagnet": false, "largest_spin_moment_within_a_sphere_μB": 0.81}, "structure": {"cell": {"a": 5.592, "b": 8.789, "c": 5.224, "beta": 94.15}, "sites": [["Sr", "2a", 0, 0, 0], ["Cu", "4h", 0, 0.3313, 0.5], ["F", "4i", 0.368, 0, 0.2914], ["F", "8j", 0.1632, 0.1852, 0.7168]], "relaxed_in": "r²SCAN+U (U = 3 eV on Cu)", "starting_structure": "a calculated one from the Alexandria database"}, "ground_state": {"method": "r²SCAN+U", "program": "dft", "energy_above_hull_meV_per_atom": 32, "magnetic_order": "antiferromagnetic"}, "notes_on_the_results": {"notes": ["It isn't an altermagnet, since a translation takes one spin's atoms to the other's, which makes the two spins' bands the same at every k-point. None of the orders that were searched is one.", "The remaining notes are on the crystal's structure and ground state.", "The crystal's relaxation began in space group P-31m with 9 atoms in the primitive cell, and didn't keep that symmetry."]}}